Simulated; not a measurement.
{"formula": "NaSr2YF8", "space_group": "I-4m2", "property": "spin–orbit splittings at the band edges", "method": {"name": "r²SCAN with spin–orbit coupling", "program": "dft", "known_error": "In our tests on 11 semiconductors with no atom heavier than tellurium, r²SCAN's split-off energies were typically 5% under the measured ones (in Carrier and Wei, arXiv:cond-mat/0403409), while its gaps are usually too narrow, and its spin splittings have had only one test against measurement (Sakano et al., arXiv:1205.3005)."}, "notes": ["The bands, and so the gap, were made self-consistent with spin–orbit coupling, with no atom moved.", "Coordinates of k are in the reciprocal axes of the conventional cell.", "The remaining notes are on the crystal's structure and ground state.", "The gap of a halide in r²SCAN is typically 25 to 35% too narrow, by our tests."], "values": {"r²SCAN_gap_without_the_coupling_eV": 7.56, "r²SCAN_gap_with_the_coupling_eV": 7.56, "valence_top_at": "zone-boundary point k = (0, 0, 1)", "conduction_bottom_at": "Γ", "valence_spin_splitting_meV": 0, "valence_spin_splitting_coefficient_α_eV_Å": "under 0.05", "conduction_spin_splitting_meV": 0, "conduction_spin_splitting_coefficient_α_eV_Å": "under 0.05"}, "structure": {"cell": {"a": 5.613, "c": 11.229}, "sites": [["Na", "2a", 0, 0, 0], ["Sr", "2b", 0, 0, 0.5], ["Sr", "2c", 0, 0.5, 0.25], ["Y", "2d", 0, 0.5, 0.75], ["F", "16j", 0.2363, 0.2641, 0.6316]], "relaxed_in": "r²SCAN", "starting_structure": "a calculated one from the Alexandria database"}, "ground_state": {"method": "r²SCAN", "program": "dft", "energy_above_hull_meV_per_atom": 21, "magnetic_order": "none"}, "notes_on_the_results": {"notes": ["Without the coupling, neither edge is a threefold level that lies clear of the other bands, so no split-off energy is given.", "Spins at the valence edge: the band's two branches lie within 1 meV of each other. Near the zone-boundary point k = (0, 0, 1) they have no splitting that is linear in k, or one with a coefficient under 0.05 eV Å.", "Spins at the conduction edge: the band's two branches lie within 1 meV of each other. Near Γ they have no splitting that is linear in k, or one with a coefficient under 0.05 eV Å."]}, "run_times": {"this_property": ["r²SCAN+SOC single point with band energies (12 atoms, 75 k-points, with a search for the band edges over many further k-points): 48 s on 16 vCPUs (Intel Xeon)."]}}